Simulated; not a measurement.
{"formula": "HgI3", "space_group": "C2", "property": "effective masses", "method": {"name": "r²SCAN+rVV10 without spin–orbit coupling or phonons, as the bare bands' conductivity masses, averaged over each edge's carriers at 300 K", "program": "The DFT code and BoltzTraP2 26.3.1", "known_error": "In our tests against HSE06 with spin–orbit coupling, r²SCAN's mean masses were 8% off for the electrons of 12 semiconductors and 13% off for the holes of nine, which were mostly too light."}, "notes": ["A carrier's mass is the harmonic mean over directions.", "The distance to the next band is the least at one k-point, among the states within 0.1 eV of the edge.", "Spin–orbit coupling on its heavy atoms can change the masses markedly.", "Coordinates of k are in the reciprocal axes of the conventional cell.", "The remaining notes are on the crystal's structure and ground state.", "The gap of a halide in r²SCAN+rVV10 is typically 25 to 35% too narrow, by our tests.", "With spin–orbit coupling a gap in r²SCAN+rVV10 is usually too narrow, so it needn't be nearer the real one than the gap without."], "caution": "Some of these results are doubtful; see the notes after them.", "structure": {"cell": {"a": 12.487, "b": 6.898, "c": 8.508, "beta": 118.06}, "sites": [["Hg", "4c", 0.1863, 0, 0.0804], ["I", "2a", 0, 0.7259, 0], ["I", "2b", 0, 0.7549, 0.5], ["I", "4c", 0.1089, 0.2548, 0.788], ["I", "4c", 0.2364, 0.2625, 0.3658]], "relaxed_in": "r²SCAN+rVV10", "starting_structure": "a calculated one from the Open Quantum Materials Database"}, "values": {"electron_mass_mₑ": 0.54, "electron_masses_by_direction_mₑ": {"at 4° from the normal to the bc plane": 0.25, "along b": 1.3, "at 4° from c": 1.3}, "electron_density_of_states_mass_mₑ": 0.99, "effective_density_of_conduction_states_at_300_K_per_cm3": 2.5e+19, "conduction_bottom_at": "near k = (0.33, 0, −0.07)", "distance_to_the_next_conduction_band_eV": 0.54, "hole_mass_mₑ": 1.5, "hole_masses_by_direction_mₑ": {"at 4° from c": 0.78, "at 4° from the normal to the bc plane": 2.2, "along b": 4.2}, "hole_density_of_states_mass_mₑ": 3.5, "effective_density_of_valence_states_at_300_K_per_cm3": 1.6e+20, "valence_top_at": "zone-boundary point k = (1, 0, 0)", "distance_to_the_next_valence_band_eV": 0.2}, "ground_state": {"method": "r²SCAN+rVV10", "program": "dft", "energy_above_hull_meV_per_atom": 8, "magnetic_order": "none"}, "notes_on_the_results": {"notes": ["HSE06 puts the valence top at zone-boundary point k = (0.5, 0.5, 0), so the holes' masses may differ from these.", "The remaining notes are on the crystal's structure and ground state.", "Learned potentials relaxed some other structures of this formula and put them higher, and DFT didn't calculate them, so one may still be lower."]}, "run_times": {"this_property": ["r²SCAN+rVV10 single point with band energies, 6 runs (8 atoms, 30 k-points): from 13 s (bands at 55 k-points) to 60 s (bands at 320 k-points) on 16 vCPUs (Intel Xeon), summing to 4.2 min.", "r²SCAN+rVV10 single point with band energies (8 atoms, 30 k-points, bands at 1 k-point): 14 s on 4 vCPUs (Intel Xeon).", "BoltzTraP2, band interpolation and Boltzmann transport (8 atoms, 6 bands, 699 irreducible k-points): 28 s on 4 vCPUs (AMD EPYC).", "Together these used 70 vCPU-minutes."]}}